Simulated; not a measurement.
{"material": "amorphous SiO₂/largely crystalline HfO₂ with an oxide layer of 50% Ce and 50% Sn", "family": "dipole layers between amorphous silica and largely crystalline hafnia", "design": {"dopant": "Sn", "codopant": "Ce", "share": 50}, "added_cations_1e14_per_cm2": {"Ce": 3.63, "Sn": 3.63}, "method": "Learned potentials made this structure. NEP89 quenched the two films, and PET-MAD relaxed them, and then, with every mass set to 25 u, melted the middle of the stack at 5000 K, held it at 3200 K for 4.5 ps, cooled it to 1400 K in 9 ps and then to 100 K, and relaxed it. r²SCAN at 500 eV (PAW, Γ point, dipole correction) then relaxed it for up to 12 steps, towards 0.12 eV/Å. Atoms tagged 0 stayed where the potentials put them, and those tagged 2 moved as one body. The undoped stacks' and crystalline oxides' values were calculated beforehand in the DFT code, with the same PAW files. A threshold shift is the vacuum step of a blank, which is the same stack with a layer of HfO₂, less this stack's.", "check_against_measurements": "This method missed its check: for six elements, differences between mean shifts were 0.32 V off, where 0.25 was allowed and predicting no change gives 0.44. That supports a large change's direction, and not its size. The other quantities are unchecked. No measured shift was compared for Ce. No measured shift was compared for Sn.", "limits": "There is no silicon channel, gate metal or fixed charge, and the layer was put at the interface by hand. The potentials have no explicit long-range electrostatics. PET-MAD's energies favour large dipoles more than r²SCAN's do, so it probably exaggerates differences between layers. The slab's free faces can set its gap. The melt's height is fixed by an assumed volume for each oxide, which the added thickness mostly repeats.", "note": "This is one small glass. Its step scatters from glass to glass by 0.6 to 1.2 V, depending on the layer, so only the mean of many is a prediction. A state's shares are as the DFT code divides it among the atoms, and another division would give other shares.", "zero_of_the_shifts": "The blank only adds HfO₂ to HfO₂, which should shift nothing, yet its vacuum step lies 0.26 ± 0.05 V from that of the stack with no layer, for an unknown cause. So the zero of these shifts is unsure by about that much, and those from the blank were mostly more negative than the measured ones.", "threshold_shift_of_all_cells_V": {"mean": -0.331, "standard_error": 0.055, "cells": 119, "mean_from_the_stack_with_no_layer": -0.073}, "r2SCAN": {"vacuum_step_hafnia_less_silica_eV": -1.256, "slab_gap_eV": 1.441, "highest_filled_state_shares": {"O": 0.95, "Si": 0.0, "Hf": 0.05, "Sn": 0.0, "Ce": 0.0}, "lowest_empty_state_shares": {"O": 0.05, "Si": 0.0, "Hf": 0.0, "Sn": 0.0, "Ce": 0.95}, "threshold_shift_V": 0.306, "largest_force_left_eV_per_angstrom": 0.094, "dopants": {"Ce": {"effective_coordination_number": 4.64, "oxygen_bond_angstrom": 2.215, "share_of_its_oxygens_on_Si": 0.17, "share_of_its_oxygens_on_Hf": 0.67}, "Sn": {"effective_coordination_number": 4.8, "oxygen_bond_angstrom": 2.013, "share_of_its_oxygens_on_Si": 0.5, "share_of_its_oxygens_on_Hf": 0.4}}, "Si_O_Si_bridges": 41, "oxygens_on_one_Si": 14, "O_O_bonds": 0}, "structure_from_the_learned_potentials": {"cell_angstrom": [10.5, 10.5, 29.0], "elements": "O O O O Si O O Si O O O Si O O Si O O Si O O O O O O O O O O Si O Si O Si O O Si O Si O O O O Si O Si O O Si O O Si Si Si O O Si O O O O O Si Si O Si Si O Si Si Si O O O O O O O O O O Hf Hf Hf Hf Hf O Hf O O Hf Hf O O O O O O O O Hf O O O Hf Hf O Hf O O Hf Hf O Hf O O Hf O O O O O O Hf O O Hf Hf Hf O O Hf Hf Hf O Hf O O O O O O O O O Sn O O O O Ce Sn Sn O Ce Ce O O O O O O O Ce O O O O Sn", "tags": "010000101011000010001100101101100111011101101010101010001111111000110110212121212221211122121222221122121221111222212111122112112111222211111221111111111111111111111111", "positions_angstrom": [[1.927, 1.31, 7.445], [4.026, 8.787, 11.97], [3.949, 4.829, 5.673], [0.362, 1.265, 5.324], [1.901, 1.433, 5.812], [4.692, 8.739, 5.189], [6.54, 5.018, 10.062], [2.369, 4.428, 5.803], [9.476, 3.673, 10.958], [0.579, 6.617, 7.247], [8.308, 9.56, 12.073], [4.27, 3.172, 16.422], [9.398, 4.539, 7.024], [5.057, 4.369, 7.874], [8.849, 8.543, 5.869], [2.846, 0.21, 5.297], [0.734, 2.149, 12.32], [0.757, 1.27, 8.561], [10.086, 7.746, 5.148], [2.122, 8.178, 5.668], [9.209, 1.164, 10.933], [6.58, 6.835, 12.074], [7.41, 8.107, 5.236], [7.438, 3.297, 8.25], [5.375, 2.688, 9.803], [5.612, 6.641, 6.483], [4.661, 8.034, 9.432], [2.104, 8.166, 10.15], [5.364, 5.053, 6.443], [8.764, 6.043, 11.239], [2.919, 5.059, 14.563], [6.166, 9.104, 7.307], [8.04, 3.655, 6.772], [0.578, 5.561, 12.015], [0.122, 5.282, 9.336], [8.584, 8.43, 9.006], [9.86, 1.13, 7.756], [10.312, 2.327, 10.982], [3.89, 1.364, 11.409], [0.766, 2.436, 9.66], [2.357, 2.89, 5.25], [7.994, 9.892, 9.441], [7.242, 6.317, 10.715], [6.804, 4.389, 5.962], [10.076, 5.172, 10.835], [1.598, 4.3, 7.259], [7.262, 6.478, 15.216], [5.981, 8.136, 6.0], [6.557, 0.829, 11.21], [1.528, 5.65, 5.049], [5.176, 1.219, 10.427], [9.491, 1.085, 6.169], [6.109, 3.864, 9.019], [8.904, 10.156, 5.717], [3.611, 9.394, 7.495], [0.962, 7.053, 5.73], [1.643, 6.056, 14.749], [10.006, 8.231, 9.751], [7.475, 7.365, 9.499], [0.962, 10.421, 9.464], [3.792, 6.376, 11.369], [7.968, 0.12, 10.893], [3.597, 7.846, 10.687], [8.875, 8.168, 7.443], [4.966, 9.235, 8.386], [0.256, 5.11, 7.762], [4.043, 10.287, 17.308], [9.715, 9.438, 12.927], [3.306, 9.262, 5.896], [0.779, 9.054, 10.311], [5.036, 0.121, 9.248], [8.444, 2.309, 5.949], [2.563, 6.623, 23.889], [2.621, 0.412, 20.087], [2.559, 1.374, 23.892], [3.86, 2.874, 17.963], [6.061, 9.063, 23.948], [9.447, 2.664, 19.668], [4.308, 1.413, 21.938], [3.969, 8.609, 19.185], [9.562, 5.252, 22.418], [4.312, 2.667, 23.522], [0.812, 7.915, 23.52], [9.474, 2.112, 14.368], [7.81, 7.916, 23.52], [0.735, 0.42, 18.222], [0.582, 6.715, 19.876], [9.672, 0.239, 20.319], [7.81, 1.416, 21.937], [0.812, 2.665, 23.521], [0.803, 1.772, 19.797], [2.562, 9.064, 23.951], [7.616, 5.576, 18.002], [0.813, 4.137, 22.132], [0.807, 1.415, 21.936], [2.562, 3.815, 23.95], [9.56, 6.62, 23.89], [7.809, 6.666, 21.935], [2.18, 8.599, 16.479], [2.448, 9.71, 18.38], [6.06, 6.622, 23.89], [9.562, 3.811, 23.943], [9.283, 7.846, 19.696], [2.564, 0.002, 22.423], [9.712, 9.518, 18.64], [6.061, 1.374, 23.892], [6.061, 5.252, 22.419], [5.453, 8.538, 14.304], [1.086, 8.432, 19.063], [7.75, 6.486, 19.827], [4.519, 1.876, 19.848], [7.811, 9.389, 22.132], [6.061, 0.002, 22.422], [9.562, 9.06, 23.943], [6.062, 3.814, 23.947], [7.644, 1.582, 19.65], [4.309, 6.664, 21.933], [9.472, 8.108, 13.851], [6.352, 7.931, 19.629], [1.088, 5.884, 18.047], [6.037, 5.513, 20.37], [4.311, 4.137, 22.132], [4.311, 7.914, 23.52], [7.846, 10.202, 18.452], [5.739, 3.888, 16.384], [7.812, 2.667, 23.52], [5.825, 9.593, 18.392], [6.113, 5.899, 16.773], [4.311, 9.387, 22.133], [2.561, 5.81, 20.217], [2.635, 4.409, 18.641], [4.559, 6.825, 19.834], [9.563, 0.002, 22.42], [0.815, 9.388, 22.133], [2.562, 5.252, 22.42], [7.811, 4.138, 22.131], [5.887, 0.146, 20.302], [9.568, 5.394, 20.224], [6.159, 2.813, 20.234], [6.395, 10.25, 16.124], [1.031, 3.246, 18.324], [9.562, 1.37, 23.893], [0.81, 6.663, 21.935], [2.724, 3.054, 20.154], [4.851, 7.165, 12.929], [2.716, 0.637, 14.079], [5.837, 1.254, 18.241], [10.158, 2.724, 16.044], [6.076, 7.91, 17.072], [4.022, 9.948, 15.198], [2.675, 2.056, 12.767], [0.762, 7.193, 16.429], [9.678, 8.488, 16.824], [9.585, 3.954, 17.673], [9.786, 5.834, 13.773], [9.839, 0.177, 13.93], [4.307, 5.926, 14.446], [4.336, 5.723, 18.132], [9.235, 3.928, 13.608], [7.945, 2.506, 17.709], [7.613, 1.896, 14.75], [9.883, 5.786, 15.993], [7.555, 8.524, 15.42], [0.471, 9.348, 11.89], [4.635, 1.845, 15.572], [3.07, 4.199, 16.0], [2.856, 3.893, 13.43], [6.614, 1.765, 16.407]]}, "structure_after_r2SCAN": {"cell_angstrom": [10.5, 10.5, 29.0], "elements": "O O O O Si O O Si O O O Si O O Si O O Si O O O O O O O O O O Si O Si O Si O O Si O Si O O O O Si O Si O O Si O O Si Si Si O O Si O O O O O Si Si O Si Si O Si Si Si O O O O O O O O O O Hf Hf Hf Hf Hf O Hf O O Hf Hf O O O O O O O O Hf O O O Hf Hf O Hf O O Hf Hf O Hf O O Hf O O O O O O Hf O O Hf Hf Hf O O Hf Hf Hf O Hf O O O O O O O O O Sn O O O O Ce Sn Sn O Ce Ce O O O O O O O Ce O O O O Sn", "tags": "010000101011000010001100101101100111011101101010101010001111111000110110212121212221211122121222221122121221111222212111122112112111222211111221111111111111111111111111", "positions_angstrom": [[1.927, 1.31, 7.445], [4.026, 8.687, 12.013], [3.949, 4.829, 5.673], [0.362, 1.265, 5.324], [1.901, 1.433, 5.812], [4.692, 8.739, 5.189], [6.544, 4.97, 10.085], [2.369, 4.428, 5.803], [9.469, 3.589, 10.91], [0.579, 6.617, 7.247], [8.389, 9.48, 12.13], [4.582, 2.978, 16.259], [9.398, 4.539, 7.024], [5.057, 4.369, 7.874], [8.849, 8.543, 5.869], [2.846, 0.21, 5.297], [0.735, 2.047, 12.354], [0.757, 1.27, 8.561], [10.086, 7.746, 5.148], [2.122, 8.178, 5.668], [9.228, 1.088, 10.986], [6.656, 6.835, 12.027], [7.41, 8.107, 5.236], [7.438, 3.297, 8.25], [5.419, 2.65, 9.824], [5.612, 6.641, 6.483], [4.716, 8.042, 9.446], [2.166, 8.125, 10.085], [5.364, 5.053, 6.443], [8.813, 5.958, 11.246], [3.124, 4.88, 14.478], [6.166, 9.104, 7.307], [8.04, 3.655, 6.772], [0.628, 5.38, 12.012], [0.141, 5.236, 9.336], [8.622, 8.373, 9.011], [9.86, 1.13, 7.756], [10.316, 2.258, 10.999], [3.91, 1.261, 11.366], [0.817, 2.372, 9.716], [2.357, 2.89, 5.25], [8.024, 9.812, 9.498], [7.308, 6.249, 10.696], [6.804, 4.389, 5.962], [10.106, 5.078, 10.832], [1.598, 4.3, 7.259], [7.58, 6.253, 15.057], [5.981, 8.136, 6.0], [6.576, 0.733, 11.244], [1.528, 5.65, 5.049], [5.229, 1.174, 10.422], [9.491, 1.085, 6.169], [6.107, 3.843, 9.02], [8.904, 10.156, 5.717], [3.611, 9.394, 7.495], [0.962, 7.053, 5.73], [1.888, 5.912, 14.684], [10.055, 8.159, 9.726], [7.546, 7.264, 9.46], [0.965, 10.373, 9.396], [3.858, 6.311, 11.29], [7.999, 0.031, 10.951], [3.636, 7.8, 10.67], [8.875, 8.168, 7.443], [4.966, 9.235, 8.386], [0.256, 5.11, 7.762], [4.387, 10.078, 17.139], [9.855, 9.286, 12.881], [3.306, 9.262, 5.896], [0.835, 9.002, 10.233], [5.079, 0.12, 9.218], [8.444, 2.309, 5.949], [2.976, 6.419, 23.745], [3.026, 0.213, 19.94], [2.972, 1.17, 23.748], [4.245, 2.684, 17.816], [6.474, 8.859, 23.804], [9.836, 2.438, 19.518], [4.721, 1.209, 21.794], [4.373, 8.41, 19.042], [9.974, 5.048, 22.273], [4.724, 2.462, 23.378], [1.225, 7.711, 23.375], [9.744, 1.924, 14.248], [8.223, 7.712, 23.375], [1.136, 0.218, 18.077], [0.978, 6.513, 19.744], [10.075, 0.02, 20.167], [8.223, 1.212, 21.793], [1.224, 2.461, 23.376], [1.207, 1.56, 19.652], [2.975, 8.86, 23.807], [7.984, 5.34, 17.875], [1.226, 3.933, 21.987], [1.22, 1.211, 21.792], [2.974, 3.611, 23.805], [9.973, 6.416, 23.746], [8.221, 6.462, 21.791], [2.517, 8.408, 16.346], [2.831, 9.494, 18.259], [6.472, 6.418, 23.745], [9.974, 3.607, 23.799], [9.68, 7.636, 19.533], [2.976, -0.202, 22.278], [10.093, 9.32, 18.486], [6.474, 1.169, 23.748], [6.474, 5.048, 22.274], [5.591, 8.344, 14.269], [1.47, 8.234, 18.943], [8.149, 6.284, 19.693], [4.903, 1.682, 19.718], [8.224, 9.185, 21.988], [6.474, -0.202, 22.278], [9.975, 8.856, 23.799], [6.475, 3.61, 23.802], [8.022, 1.357, 19.504], [4.722, 6.459, 21.788], [9.65, 7.896, 13.712], [6.75, 7.717, 19.47], [1.505, 5.705, 17.913], [6.438, 5.315, 20.225], [4.724, 3.933, 21.988], [4.724, 7.71, 23.375], [8.229, 9.99, 18.285], [6.057, 3.686, 16.19], [8.224, 2.462, 23.376], [6.201, 9.378, 18.246], [6.489, 5.666, 16.676], [4.724, 9.183, 21.989], [2.971, 5.606, 20.076], [3.019, 4.21, 18.502], [4.958, 6.621, 19.706], [9.976, -0.202, 22.276], [1.228, 9.184, 21.989], [2.974, 5.048, 22.275], [8.224, 3.934, 21.986], [6.309, -0.062, 20.153], [9.971, 5.187, 20.065], [6.555, 2.608, 20.074], [6.706, 10.052, 16.0], [1.416, 3.052, 18.202], [9.974, 1.166, 23.748], [1.223, 6.459, 21.791], [3.121, 2.86, 20.019], [4.919, 7.043, 12.861], [2.766, 0.54, 14.082], [6.174, 1.025, 18.098], [10.497, 2.55, 15.875], [6.487, 7.688, 16.94], [4.203, 9.814, 15.058], [2.713, 1.912, 12.732], [1.093, 6.988, 16.323], [10.042, 8.281, 16.668], [9.94, 3.739, 17.574], [9.863, 5.613, 13.809], [10.03, -0.063, 13.972], [4.517, 5.701, 14.295], [4.75, 5.531, 17.982], [9.284, 3.734, 13.539], [8.275, 2.294, 17.567], [7.879, 1.67, 14.615], [10.177, 5.548, 15.996], [7.795, 8.349, 15.253], [0.573, 9.3, 11.816], [4.91, 1.642, 15.414], [3.358, 4.002, 15.89], [2.932, 3.746, 13.335], [6.917, 1.57, 16.276]]}, "run_times": ["melt and quench of 2 cells with the learned potential PET-MAD, 64 runs (168 atoms): 2,200 to 5,643 s each on 4 vCPUs (AMD EPYC, Intel Xeon).", "r²SCAN relaxation, 127 runs (168 atoms): 482 to 7,716 s each on 16 vCPUs (AMD EPYC, Intel Xeon).", "HSE06 single point, 4 runs (168 atoms): 494 to 1,278 s each on 16 vCPUs (AMD EPYC, Intel Xeon)."]}